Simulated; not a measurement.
{"formula": "OsTe2", "space_group": "Pnnm", "property": "point defect", "of": {"defect": "Te vacancy"}, "method": {"name": "HSE06 supercell at one k-point, with the atoms held where r²SCAN left them after a search in PBEsol, and corrected for its size", "program": "VASP 6.6.1, with our DFT code for the band gap and the permittivities, and pydefect 0.10.1 for the correction", "known_error": "Seven anion vacancies' levels were 0.5 eV from measured ones on average."}, "notes": ["Charges from +2 to −4 were calculated, in a supercell of 48 atoms whose images lie 10.6 Å apart. There, at one mean-value k-point, away from Γ, VASP relaxed 23 defect structures with PBEsol, and then, with r²SCAN, the best at each charge that the defect held. A relaxation stops, often at its first step in the second functional, once it is predicted to gain under 4 meV more in the first or 8 meV in the second, and that gain is counted. One that runs out of steps may have up to 50 meV left. The size correction (after Kumagai and Oba) uses a static permittivity of 18 to 27 by axis.", "Each charge's spin was chosen at a k-point that splits degenerate levels, and in PBEsol unless another came close there, so a higher one may be the true one."], "caution": "Some of these results are doubtful; see the notes after them.", "values": {"host_band_gap_eV": 1.12, "stable_charges": [0, -1, -2], "transition_levels": [{"charges": "0/-1", "above_valence_band_eV": null, "below_conduction_band_eV": null}, {"charges": "-1/-2", "above_valence_band_eV": null, "below_conduction_band_eV": null}]}, "structure": {"cell": {"a": 5.32, "b": 6.436, "c": 4.072}, "sites": [["Os", "2a", 0, 0, 0], ["Te", "4g", 0.2224, 0.367, 0]], "relaxed_in": "r²SCAN", "starting_structure": "a calculated one from the Materials Cloud three-dimensional crystals database, as copied in the data set Massive Atomic Diversity"}, "ground_state": {"method": "r²SCAN", "program": "our DFT code", "energy_above_hull_meV_per_atom": 0, "magnetic_order": "none"}, "notes_on_the_results": {"notes": ["VASP then ran HSE06 on five of the defect's structures and on the perfect cell, with the atoms held. Those are the states that were stable in r²SCAN or might become so, and the hybrid hasn't tested any other charge. The valence-band top is the perfect cell's highest level, moved by r²SCAN's step from its k-point to the true top, and the gap of 1.1 eV is HSE06's by our DFT code. These values leave out spin–orbit coupling, which narrows the ground state's gap by 0.03 eV.", "A carrier that is widely spread in r²SCAN isn't shown to be localised in the hybrid. In so small a cell its exchange with itself and the size correction then make its level too deep, so that isn't settled. In our tests such acceptors came out 0.15 to 0.35 eV deeper than measured.", "As the Fermi level rises through the gap, the defect's charge goes from 0 to −1, then −2. (0/−1) isn't settled, and came out 0.31 eV above the valence-band top and 0.81 eV below the conduction-band bottom. (−1/−2) isn't settled, and came out 0.85 eV above the valence-band top and 0.27 eV below the conduction-band bottom. No positive state was found to be stable in the gap.", "Counting from the valence-band top, the study from r²SCAN's energies, in the same gap, has (0/−1) at 0.03 eV; (−1/−2) at 0.96 eV.", "At a charge of 0, with two unpaired electrons and 86% of the atoms' spin on one Te and six Os, its 3 nearest Os (at first 2.65 Å away) move about 0.1 Å outwards, and its nearest Te (at first 2.92 Å away) moves by under 0.05 Å on average. At a charge of −1, with one unpaired electron and 60% of the atoms' spin on three Os, its 3 nearest Os (at first 2.65 Å away) move about 0.05 Å outwards, and its nearest Te (at first 2.92 Å away) moves about 0.25 Å inwards. At a charge of −2, its 3 nearest Os (at first 2.65 Å away) move about 0.05 Å outwards, and its nearest Te (at first 2.92 Å away) moves about 0.2 Å inwards.", "This method has missed carriers that trap themselves on low-spin Co in its oxides, so it may miss one on Os here, and a level near a band edge may in truth be deeper. That near the conduction-band bottom, and at so high a charge, (−1/−2) may not lie in the gap at all, given the error of the correction for the cell's size.", "In r²SCAN another spin lay about as low at a charge of −2. The hybrid wasn't run with that spin, so such a charge may be more stable than it seems here.", "The remaining notes are on the crystal's structure and ground state.", "Without spin–orbit coupling, a narrow gap in r²SCAN of a compound of Sb, Te, Hg or Tl can be too wide as well as too narrow."]}, "run_times": {"this_property": ["Our DFT code, r²SCAN single point (6 atoms, 72 k-points): 5 s on 4 vCPUs (AMD EPYC).", "Our DFT code, HSE06 single point with band energies (6 atoms, 128 k-points, bands at 6 k-points): 76 s on 16 vCPUs (Intel Xeon).", "Our DFT code, HSE06 single point (6 atoms, 128 k-points): 75 s on 16 vCPUs (Intel Xeon).", "Our DFT code, r²SCAN single point with band energies (6 atoms, 180 k-points, bands at 4 k-points): 7 s on 4 vCPUs (AMD EPYC).", "Our DFT code, r²SCAN DFPT Γ-point phonons, permittivity and Born charges with their ground state (6 atoms, 160 k-points, further k-points of its own for the field's response): 35 s on 16 vCPUs (AMD EPYC).", "pydefect, finite-size charge corrections, 32 runs: 2 to 4 s each on 4 vCPUs, summing to 87 s.", "Its runs, timed or not, include those on the perfect crystal, and the semilocal search for the defect's structures."]}}